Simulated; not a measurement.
{"formula": "NaCa2EuF8", "space_group": "I4/mmm", "property": "magnetic ordering temperature, exchange couplings and magnons", "method": {"name": "r²SCAN+U (U = 5.4 eV on Eu) linear response, with a classical Monte Carlo", "program": "The DFT code and UppASD 6.0.2", "known_error": "Our tests had too few crystals with such spins to give its error."}, "notes": ["These values belong to the calculated collinear order, which may well not be the real one, and another order would have others.", "The spins are turned slightly, with all the electrons free to relax, and the energy is mapped on E = −Σ J e·e over pairs of unit vectors, so a positive J favours parallel spins.", "The response is on a k-mesh of 147 points, with 132 empty bands and a smearing of 0.05 eV.", "The remaining notes are on the crystal's structure and ground state.", "r²SCAN puts Eu's filled 4f levels too high, which narrows the gap of a compound of divalent Eu or closes it, and its volume can be 5% too small. It also binds trivalent Eu too weakly, by about 0.6 eV for each Eu atom beyond its usual error, in our test against measurement.", "Beside the open 4f shell of trivalent Ce, Eu or Yb, the gap in r²SCAN usually opens at the 4f levels, and was 4 to 8 times too narrow in our tests on five oxides.", "r²SCAN can choose the wrong magnetic order, or give one to a crystal that really has none."], "caution": "Some of these results are doubtful; see the notes after them.", "structure": {"cell": {"a": 5.459, "c": 10.897}, "sites": [["Na", "2a", 0, 0, 0], ["Ca", "4d", 0, 0.5, 0.25], ["Eu", "2b", 0, 0, 0.5], ["F", "16m", 0.2432, 0.2432, 0.374]], "relaxed_in": "r²SCAN", "starting_structure": "a calculated one, made by putting other elements into a structure from the Materials Project or the Crystallography Open Database and relaxing it with the learned potential PET-OMat"}, "values": {"curie_temperature_K": null}, "ground_state": {"method": "r²SCAN", "program": "dft", "energy_above_hull_meV_per_atom": 0, "magnetic_order": "ferromagnetic", "kind_of_order_is_decided_in_this_method": false}, "notes_on_the_results": {"notes": ["In this calculation it is an insulator. Its spins are Eu 6.00 μB, with what they induce around them.", "No coupling reaches 0.01 meV, so its spins are as good as free, and there are no values.", "In our tests this response put near neighbours' couplings up to about 4 meV too far in favour of the order that it started from. With couplings as weak as these, that can decide whether the order is stable, and raise its temperature and its magnons' energies and speeds.", "The remaining notes are on the crystal's structure and ground state.", "Its Eu has a moment of about 6 μB, which marks it as trivalent, or nearly so. The real trivalent ion has no moment in its ground state, since its orbital moment, which is left out here, cancels its spin. r²SCAN also puts its one empty majority-spin 4f level at or just above the Fermi level, which closes any real gap or makes it far too narrow.", "The magnetic order is undecided, since the lowest states are too close to rank with confidence.", "The gap depends on the order: in r²SCAN and on the same k-points, another state, with opposed spins and no net moment, has a gap that is 0.06 eV wider."]}, "run_times": {"this_property": ["r²SCAN+U single point (12 atoms, 5×5×5 k-mesh, spin-polarised, light settings): 13 s on 4 vCPUs (Intel Xeon).", "r²SCAN+U single point with exchange couplings (12 atoms, 147 k-points, spin-polarised): 81 s on 16 vCPUs (Intel Xeon).", "Together these used 22 vCPU-minutes."]}}